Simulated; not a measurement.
{"formula": "Au6GaGe", "space_group": "P-1", "property": "Bader charges", "method": {"name": "r²SCAN, with Bader's analysis of the density", "program": "our DFT code", "known_error": "In our tests on over 100 crystals, our DFT code's and VASP's mean charges of an element differed by 0.01 e in the median, and by about 0.3 e at most, in perchlorates, where our DFT code's match a calculation with all the electrons."}, "notes": ["A Bader charge is not an oxidation state: in a salt it's usually smaller, and in an alloy it also counts how the atoms share the space.", "Our own script averages the atoms' charges, and gives any maximum of the density on a bond between two like atoms of a non-metal or metalloid to those atoms.", "Electrons between the atoms, as in an electride, count as an atom's unless the density has a maximum there.", "The values leave out spin–orbit coupling."], "values": {"mean_charges_e": {"Au": -0.23, "Ga": 0.78, "Ge": 0.62}, "mean_basin_volumes_Å3": {"Au": 20.0, "Ga": 13.2, "Ge": 15.0}}, "structure": {"cell": {"a": 5.38, "b": 5.7, "c": 5.694, "alpha": 63.7, "beta": 73.48, "gamma": 75.02}, "sites": [["Au", "2i", 0.0076, 0.4983, 0.2494], ["Au", "2i", 0.2496, 0.96, 0.5383], ["Au", "2i", 0.5089, 0.247, -0.0001], ["Ga", "1a", 0, 0, 0], ["Ge", "1h", 0.5, 0.5, 0.5]], "relaxed_in": "r²SCAN", "starting_structure": "a calculated one from the Alexandria database"}, "ground_state": {"method": "r²SCAN", "program": "our DFT code", "energy_above_hull_meV_per_atom": 95, "magnetic_order": "none"}, "notes_on_the_results": {"notes": ["The remaining notes are on the crystal's structure and ground state.", "Another structure of this formula, one from Alexandria in space group P-1 too but with its atoms arranged differently, lies 21 meV per atom below the crystal."]}, "run_times": {"this_property": ["Our DFT code, r²SCAN single point with Bader charges (8 atoms, 640 k-points): 31 s on 16 vCPUs (Intel Xeon)."]}}